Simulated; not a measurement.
{"formula": "MnGeO", "space_group": "P1", "property": "plasma frequency and Fermi velocity", "method": {"name": "r²SCAN", "program": "The DFT code and BoltzTraP2 26.3.1", "known_error": "In our tests on 28 metals, its plasma frequencies missed the measured ones by 13% in the median and were mostly too high, most of all in the magnets Fe and FeSn, at 1.7 and 2.6 times the measured."}, "notes": ["BoltzTraP2 interpolated the bands from 14340 irreducible k-points. The sums over the Fermi surface are at 300 K, without spin–orbit coupling. The plasma frequency is Drude's, unscreened. All electrons are taken to have one mean free path λ, which isn't calculated. Correlations that make electrons heavier are left out.", "These are the figures of the magnetic order that is given, and can change much with that order.", "The remaining notes are on the crystal's structure and ground state.", "Without a U, r²SCAN can turn an insulating oxide or halide with moments into a metal.", "r²SCAN can give a metal moments that are too large, or that the real one lacks, and can choose the wrong order.", "r²SCAN's large moments on Mn made several metals' volumes over 5% too large in our tests."], "caution": "The crystal's structure or ground state is in some doubt; see the notes after the results.", "structure": {"cell": {"a": 2.945, "b": 5.106, "c": 6.546, "alpha": 112.67, "beta": 99.1, "gamma": 91.04}, "sites": [["Mn", "1a", 0, 0, 0], ["Mn", "1a", 0.3852, 0.3589, 0.7649], ["Ge", "1a", 0.3426, 0.6729, 0.4607], ["Ge", "1a", 0.6706, 0.1334, 0.3837], ["O", "1a", 0.4252, 0.7816, 0.7818], ["O", "1a", 0.9596, 0.3628, 0.9523]], "relaxed_in": "r²SCAN", "starting_structure": "a calculated one from the Alexandria database"}, "values": {"plasma_frequency_eV": 3.29, "rms_fermi_velocity_1e5_m_per_s": 5.37, "resistivity_times_mean_free_path_1e-16_ohm_m2": 27.3, "lowest_plasma_frequency_eV": 0.84, "highest_plasma_frequency_eV": 4.84, "resistivity_times_mean_free_path_along_best_axis_1e-16_ohm_m2": 13.1, "resistivity_times_mean_free_path_along_worst_axis_1e-16_ohm_m2": 259}, "ground_state": {"method": "r²SCAN", "program": "dft", "energy_above_hull_meV_per_atom": 291, "magnetic_order": "antiferromagnetic", "kind_of_order_is_decided_in_this_method": false}, "notes_on_the_results": {"notes": ["The plasma frequency is 4.84 eV at 2° from a, 2.89 at 2° from b and 0.84 normal to the ab plane, with a root mean square of 3.29. On their own k-mesh, these sums have 0.21 states per eV and atom at the Fermi level.", "The resistivity times λ is 13.1 × 10⁻¹⁶ Ω m² along a, 33.6 along b and 259 normal to the ab plane, with a harmonic mean of 27.3.", "The remaining notes are on the crystal's structure and ground state.", "The crystal's relaxation began in space group Pm with 6 atoms in the primitive cell, and didn't keep that symmetry.", "Another structure of this formula, one from Alexandria in space group Imm2, lies 10 meV per atom below the crystal.", "The magnetic order is undecided, since the lowest states are too close to rank with confidence."]}, "run_times": {"this_property": ["r²SCAN single point with band energies, 30 runs (12 atoms, 567 k-points, spin-polarised): from 85 s (bands at 226 k-points) to 3.9 min (bands at 896 k-points) on 16 vCPUs (Intel Xeon), summing to 71 min.", "BoltzTraP2, band interpolation and Boltzmann transport, 3 runs (12 atoms, 8 bands): from 7 s (226 irreducible k-points) to 24 s (1,796 irreducible k-points) on 4 vCPUs (AMD EPYC), summing to 38 s.", "BoltzTraP2, band interpolation and Boltzmann transport, 2 runs (12 atoms, 8 bands): 54 s (5,062 irreducible k-points) and 10 min (14,340 irreducible k-points) on 32 vCPUs.", "Together these used 25 vCPU-hours."]}}